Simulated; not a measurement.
{"formula": "Rh2TiIn", "space_group": "Fm-3m", "property": "magnetic ground state among collinear orders", "method": {"name": "r²SCAN", "program": "dft", "known_error": "On metals with no moment on V to Ni or in an f shell in our tests, it told rightly whether a magnet has a net moment or is an antiferromagnet in 4 of 7, gave moments to 7 of 18 that have no magnetic order, and made weak magnets' moments several times too large. Its competing phases and elements may have used any of our builds. Put on one zero, their energies agreed within 0.13 meV per atom in nine of ten, but about one magnetic run in fifty ended in another state."}, "caution": "Some of these results are doubtful; see the notes after them.", "values": {"magnetic_order": "none", "kind_of_order_is_decided_in_this_method": true, "net_moment_μB_per_formula_unit": 0.0}, "structure": {"cell": {"a": 6.285}, "sites": [["Rh", "8c", 0.25, 0.25, 0.25], ["Ti", "4a", 0, 0, 0], ["In", "4b", 0.5, 0.5, 0.5]], "relaxed_in": "r²SCAN", "starting_structure": "a calculated one from the Open Quantum Materials Database"}, "ground_state": {"method": "r²SCAN", "program": "dft", "energy_above_hull_meV_per_atom": 31}, "notes_on_the_results": {"notes": ["The crystal lies 31 meV per atom above another structure of this formula, one from OQMD in space group I4/mmm.", "No lower state came from starting with parallel or opposed spins. The first, coarse run had moments, which died in the relaxation."]}}